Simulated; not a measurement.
{"formula": "SrCaSi", "space_group": "Pnma", "property": "doping limits", "method": {"name": "r²SCAN supercells of the charged native defects, at one k-point, corrected for their size, and set against HSE06's band edges", "program": "VASP 6.6.1, with our DFT code for the band edges and the permittivity, and pydefect 0.10.1 for the correction", "known_error": "Where two crystals' limits differed by 0.75 eV or more, the one with the lower value had reached the higher measured carrier density in 26 of 26 p-type pairs, mostly against three oxides, and 36 of 47 n-type ones, and in wide gaps the limits can be too hopeful by 0.7 eV or more."}, "notes": ["The limits are from vacancies of Sr, Ca and Si; interstitial Sr, Ca and Si; the antisites Si on Sr, Si on Ca, Sr on Si and Ca on Si. Net charges are in brackets, with any spin. With its electrons paired, each is taken at its usual charges, or, if it has none, at growing charges of both signs, up to one that is too great for it, and beyond 4 only as far as its ions' full charges lead. Unpaired electrons are tried where one of those states has a level for them. A listed state needn't be the defect's stable one anywhere in the gap, and at a high charge may include carriers that the host traps beside it. The supercell has 48 atoms, and its images lie 12.2 Å apart. There, at one mean-value k-point, away from Γ, VASP relaxed 111 defect structures with PBEsol, and then, with r²SCAN, each defect's best at each charge that it held. A relaxation stops, often at its first step in the second functional, once it is predicted to gain under 4 meV more in the first or 8 meV in the second, and that gain is counted. One that runs out of steps may have up to 50 meV left. The size correction (after Kumagai and Oba) uses a static permittivity of 23 to 26 by axis.", "A limit is the Fermi level at which the first of these native defects costs nothing, and says nothing of whether a dopant dissolves or is shallow."], "values": {"host_band_gap_eV": 0.86, "p_type_limit_above_valence_band_eV": -0.26, "n_type_limit_below_conduction_band_eV": -0.76, "growth_for_these_limits": "the best for each doping"}, "structure": {"cell": {"a": 8.098, "b": 4.933, "c": 9.097}, "sites": [["Sr", "4c", 0.0222, 0.25, 0.1794], ["Ca", "4c", 0.1475, 0.25, 0.5744], ["Si", "4c", 0.2681, 0.25, 0.895]], "relaxed_in": "r²SCAN", "starting_structure": "a measured one from the Crystallography Open Database"}, "ground_state": {"method": "r²SCAN", "program": "our DFT code", "energy_above_hull_meV_per_atom": 0, "magnetic_order": "none"}, "notes_on_the_results": {"notes": ["Aligned by the mean electrostatic potential, HSE06's valence-band top lies 0.15 eV below r²SCAN's, and its conduction-band bottom 0.01 eV above r²SCAN's, whose gap is 0.69 eV with the supercell's settings. The chemical potentials are bounded by the crystal's competing phases, calculated in our DFT code with r²SCAN at 0 K. Any lower form of its own formula is ignored.", "p-type limit: −0.26 eV, counted from the valence-band top into the gap, and so inside the band. Only with the Fermi level there would the Si vacancy (2+) cost nothing. By HSE06's edges that is too near the edge to tell whether p-type doping is hindered. This is in the growth that favours p-type doping most, with chemical potentials, counted from the elements at 0 K, of −0.42 eV for Sr, −0.55 eV for Ca and −0.67 eV for Si, in equilibrium with solid CaSi from the Materials Project and solid SrSi from the Materials Project.", "In that growth, with the Fermi level at the valence-band top, the formation energies, in the order in which the donors would pin it, are 0.53 eV for the Si vacancy (2+), 0.82 eV for the Si vacancy (3+, spin 1/2), 1.57 eV for interstitial Si (4+), 1.41 eV for interstitial Si (3+, spin 1/2), 0.96 eV for Si on Ca (2+), 1.01 eV for interstitial Si (2+), 2.80 eV for Sr on Si (4+), 1.52 eV for interstitial Ca (2+), 3.20 eV for Ca on Si (4+), 1.95 eV for interstitial Sr (2+), 2.94 eV for Ca on Si (3+, spin 1/2), 3.14 eV for Sr on Si (3+, spin 1/2), 1.21 eV for the Si vacancy (+, spin 1/2), 1.26 eV for Si on Ca (+, spin 1/2), 1.27 eV for interstitial Si (+, spin 1/2), 2.59 eV for Si on Sr (2+), 3.25 eV for Ca on Si (2+, spin 1), 3.57 eV for Sr on Si (2+, spin 1), 2.48 eV for Si on Sr (+, spin 1/2), 3.81 eV for Ca on Si (+, spin 1/2) and 4.11 eV for Sr on Si (+, spin 3/2). Where a defect costs more at a greater charge, by these energies it never takes that charge with the Fermi level in the gap. Around the Si vacancy (2+), its 4 nearest Ca (at first 3.04 to 3.09 Å away) move about 0.05 Å outwards, and its 5 nearest Sr (at first 3.26 to 3.58 Å away) move about 0.15 Å outwards.", "n-type limit: −0.76 eV, counted from the conduction-band bottom into the gap, and so inside the band. Only with the Fermi level there would the Ca vacancy (2−) cost nothing. This is in the growth that favours n-type doping most, with chemical potentials, counted from the elements at 0 K, of 0.00 eV for Sr, 0.00 eV for Ca and −1.64 eV for Si, in equilibrium with elemental Ca and elemental Sr.", "In that growth, with the Fermi level at the conduction-band bottom, the formation energies, in the order in which the acceptors would pin it, are 1.52 eV for the Ca vacancy (2−), 1.57 eV for the Sr vacancy (2−), 4.16 eV for Si on Sr (4−), 5.10 eV for Si on Ca (4−), 3.89 eV for Si on Sr (3−, spin 1/2), 5.39 eV for Ca on Si (4−), 2.92 eV for interstitial Si (2−), 4.47 eV for Si on Ca (3−, spin 1/2), 3.54 eV for Ca on Si (2−, spin 1), 3.64 eV for Si on Ca (2−), 3.90 eV for Si on Sr (2−), 4.62 eV for Sr on Si (2−), 2.86 eV for interstitial Si (−, spin 1/2), 3.21 eV for Ca on Si (−, spin 5/2), 3.46 eV for Si on Ca (−, spin 1/2), 3.98 eV for Si on Sr (−, spin 1/2) and 4.01 eV for Sr on Si (−, spin 1/2). Where a defect costs more at a greater charge, by these energies it never takes that charge with the Fermi level in the gap. Around the Ca vacancy (2−), its 4 nearest Si (at first 3.04 to 3.09 Å away) move about 0.2 Å outwards, its 2 nearest Sr (at first 3.60 Å away) move about 0.3 Å inwards, and its 2 nearest Ca (at first 3.69 Å away) move about 0.05 Å inwards.", "The Si vacancy (4+), Si on Sr (4+), Si on Sr (3+), Si on Ca (4+), Si on Ca (3+), Sr on Si (6+), Sr on Si (5+), Ca on Si (6+) and Ca on Si (5+) are left out, since each doesn't hold that charge here, and takes electrons from the valence band or from distant atoms. The Si vacancy (4−), the Si vacancy (2−), the Si vacancy (3−), the Si vacancy (−), interstitial Si (4−), interstitial Si (3−), Si on Sr (6−), Si on Sr (5−), Si on Ca (6−), Si on Ca (5−), Sr on Si (4−), Sr on Si (3−), Ca on Si (3−) and Ca on Si (5−) are left out, since each doesn't hold that charge here, and gives electrons to the conduction band or to distant atoms. Whether a defect holds a charge was tested only in PBEsol or r²SCAN, so a state that is left out might be held with the Fermi level between r²SCAN's band edge and HSE06's. The p-type limit lies beyond r²SCAN's own band edge, so such a state could pin the Fermi level sooner. A hole or an electron in a wide orbital that is made of a band's own states is taken to move with that band's edge from r²SCAN to HSE06. The formation energies above include that change, which is 0.15 eV for the Si vacancy (3+, spin 1/2), 0.31 eV for Si on Sr (2+), 0.15 eV for Si on Sr (+, spin 1/2), 0.01 eV for Si on Ca (3−, spin 1/2), 0.05 eV for Sr on Si (2−), 0.02 eV for Sr on Si (−, spin 1/2), 0.07 eV for Ca on Si (4−) and 0.01 eV for Ca on Si (−, spin 5/2). Far inside a band, a charge state that wasn't calculated can form first. So may one that the defect doesn't hold at the band's edge. Such a limit can therefore be too hopeful, by up to about 1 eV.", "The remaining notes are on the crystal's structure and ground state.", "At its size, the gap in r²SCAN is typically 20 to 40% too narrow, by our tests, and can be under half the real one."]}, "run_times": {"this_property": ["Our DFT code, r²SCAN single point (12 atoms, 45 k-points): 8 s on 4 vCPUs (AMD EPYC).", "Our DFT code, HSE06 single point with band energies (12 atoms, 54 k-points, bands at 3 k-points): 2.5 min on 16 vCPUs (AMD EPYC).", "Our DFT code, r²SCAN single point with band energies (12 atoms, 54 k-points, bands at 4 k-points): 9 s on 4 vCPUs (AMD EPYC).", "Our DFT code, r²SCAN DFPT Γ-point phonons, permittivity and Born charges with their ground state (12 atoms, 108 k-points, 500-point k-mesh for the density and further k-points of its own for the field's response): 2.3 min on 16 vCPUs (AMD EPYC).", "pydefect, finite-size charge corrections, 158 runs: 1 to 3 s each on 4 vCPUs (AMD EPYC), summing to 6.2 min.", "Its runs, timed or not, include those on the perfect crystal, and any on an element, but not those behind its hull of competing phases."]}}